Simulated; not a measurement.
{"formula": "SnNbS2", "space_group": "P6_3/mmc", "property": "Seebeck coefficient against doping and temperature", "of": {"carriers": "holes"}, "method": {"name": "Boltzmann equation at a constant relaxation time, on HSE06's bands with spin–orbit coupling, as our own script fitted them to its levels and r²SCAN's", "program": "The DFT code and BoltzTraP2 26.3.1", "known_error": "In our tests on five undoped semimetals at 300 K, it had the wrong sign in two, and missed the measured coefficients by 8 to 79 μV/K, while it gave another, Fe₂VAl, a false gap of about 1 eV. In later tests with the DFT code on ScAs and WSi₂, whose bands overlap by over 1 eV, it had the right signs, and missed their small coefficients by up to 7 μV/K. Our only test on a doped crystal whose bands overlap by over 0.1 eV in r²SCAN was Cu₃SbSe₄, which is really a semiconductor, and there it missed measured coefficients by up to 370 μV/K."}, "notes": ["Each mass is that of one parabolic band with as many holes and the same conductivity or Seebeck coefficient. Those are of the holes alone, and count the undoped crystal's own among them. The Seebeck mass is null where no such band was found.", "The values without an axis are for grains of all orientations side by side.", "While one sign of carrier conducts, the coefficient depends on how the relaxation time changes with energy, and not on its length. The second set of values has scattering in proportion to the density of states, which in doped crystals missed measurements by more, nearly always falling short, and sometimes had the wrong sign. Among undoped semimetals it had the measured sign in CoSi, NbP, NbAs, TaAs and ScAs, but on r²SCAN's bands not in Fe₂VAl.", "Doping only moves the Fermi level in the static crystal's bands, which is crude at 10²¹ per cm³. Phonon drag and polarons are left out, and whether the crystal can be so doped or so heated isn't calculated."], "caution": "Some of these results are doubtful; see the notes after them.", "structure": {"cell": {"a": 3.345, "c": 17.426}, "sites": [["Sn", "2a", 0, 0, 0], ["Nb", "2c", "1/3", "2/3", 0.25], ["S", "4e", 0, 0, 0.161]], "relaxed_in": "r²SCAN", "starting_structure": "a measured one from the Crystallography Open Database"}, "values": {"seebeck_coefficient_microvolt_per_K": null}, "ground_state": {"method": "r²SCAN", "program": "dft", "energy_above_hull_meV_per_atom": 0, "magnetic_order": "none"}, "notes_on_the_results": {"notes": ["The interpolation misses further points by about 13 meV and puts a band edge 66 meV beyond every calculated level, which is more than our check allows. So the figures are only a guide, and aren't counted as this crystal's values.", "The bands are r²SCAN's, corrected by a fit to HSE06's own levels at 72 k-points. Near the edges the fit misses a point that is left out of it by about 12 meV, on average.", "The bands have an overlap of 4.16 eV, against an overlap of 3.71 eV in r²SCAN with spin–orbit coupling. A narrow gap or an overlap can change much with the method, and these results with it. HSE06 was made self-consistent on a thin k-mesh, which can widen a narrow gap by about 0.05 eV.", "Within 0.3 eV of their top, the valence bands have maxima at Γ (one valley).", "BoltzTraP2 interpolated the bands from 702 k-points that symmetry leaves distinct, and misses further points in and around the overlap by about 13 meV.", "If the real crystal has a gap, even HSE06 may leave it too narrow or closed, since the structure was relaxed without one, which can move the bonds that set it.", "The undoped crystal's own electrons and holes change the coefficient by 10 μV/K or more up to 10²¹ per cm³ at 300 K, up to 10²¹ at 600 K and up to 10²¹ at 900 K, and the second set's often at heavier doping and lower temperature too. Those values, of which some even have their sign reversed, hang on the overlap, and on giving electrons and holes the same relaxation time.", "The undoped values hang on the overlap, and the coefficient above all on the assumption that electrons and holes have the same relaxation time. At 300 K the two sets disagree even in its sign, so the bands alone don't settle it.", "No doping that was calculated gives the coefficient the carriers' own sign, so they have no power factor."]}, "run_times": {"this_property": ["r²SCAN+SOC single point with band energies, 10 runs (8 atoms, 432 k-points): from 8 s (bands at 7 k-points) to 35 s (bands at 121 k-points) on 16 vCPUs (AMD EPYC), summing to 3.4 min.", "Gaussian-process model of a hybrid's correction to the bands, 4 runs: 1 to 2 s each on 4 vCPUs (Intel Xeon), summing to 6 s.", "HSE06+SOC single point with band energies, 3 runs (8 atoms, 27 k-points, light settings): from 5.6 min (bands at 20 k-points) to 7.8 min (bands at 26 k-points) on 16 vCPUs (AMD EPYC), summing to 20 min.", "BoltzTraP2, band interpolation and Boltzmann transport (8 atoms, 18 bands, 702 irreducible k-points): 74 s on 4 vCPUs (Intel Xeon).", "BoltzTraP2, band interpolation and search for valleys (8 atoms, 18 bands, 702 irreducible k-points): 46 s on 4 vCPUs (AMD EPYC).", "Together these used 6.4 vCPU-hours."]}}